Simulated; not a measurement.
{"material": "amorphous Si₆₆Zr₂₃Zn₁₁ oxide", "nominal_atomic_percent": {"O": 65.4, "Si": 22.84, "Zn": 3.81, "Zr": 7.96}, "how_its_cells_were_made": "The learned potential PET-MAD-S 1.6 cooled 6 melts of about 101 atoms (starting temperature 3800 to 4400 K) at 83 to 98 K/ps, with its pressure corrected to DFT's, to 45% of their starting temperature, and then to 300 K in a few ps. VASP, in r²SCAN+rVV10 without spin, then relaxed each glass's atoms and volume at 0 K. Springs kept the hot anions from pairing. So fast a quench leaves more disorder than a real glass has, and the composition may really crystallise or unmix.", "cells": 6, "density": {"method": "The volume that VASP's r²SCAN+rVV10 gave after the learned potential's quench.", "known_error": "It was 4% from the measured density (root mean square) in 45 oxide glasses and dense films.", "g_per_cm3": 3.14}, "thermal_conductivity": {"method": "Calculated by the harmonic theory of Allen and Feldman, in r²SCAN+rVV10 without spin, by our plane-wave PAW DFT code. That relaxed each cell's atoms again at its volume, to 0.003 eV/Å, and found its force constants by perturbation theory, at 500 eV and Γ. They were interpolated to 4×4×4 wavevectors, with the long-ranged forces of the Born charges. A mode's diffusivity sums its couplings to the others by the heat flux, and we gave that sum's delta function a Gaussian's standard deviation of 1.3 to 1.4 meV, which is four spacings of the lower half of the modes. The modes have Bose–Einstein statistics, and the structure is frozen at every temperature. Anharmonicity, the long free paths of sound waves, any electrons' heat and a film's interfaces are left out.", "known_error": "It usually reads low, and it failed its check on films. For about 55 bulk oxide glasses at room temperature, it gave a median 0.8 of the measured value, and 0.65 to 1.1 for eight in ten. About a quarter of those were measured as diffusivities, which we multiplied by our own heat capacities. For 19 oxide and nitride films the median was 0.8 too, but that range was 0.5 to 1.6, and it predicted the changes between one laboratory's films no better than assuming none. In–Zn and In–Ga–Zn oxides read 0.45 to 0.75, and no oxide of Hf or Zr could be checked. Other temperatures are nearly unchecked, and the cold values can be much lower still, as Si₃N₄'s was at 100 K.", "numerical_tests": "In tests on three to fourteen oxide cells each, other k-points, a higher cutoff or HSE06 moved the value at 300 K by under 2%. Twice the atoms moved Al₂O₃'s by 2%, and SiO₂'s by −1 ± 8%. VASP's force constants, with our own sum, agreed within 3% in two cells.", "cautions": ["Some of these results are doubtful; see the notes after them."], "at_300_k_w_per_m_k": 0.748, "its_standard_error_over_the_cells": 0.02, "by_cell_at_300_k_w_per_m_k": {"1": 0.811, "2": 0.669, "3": 0.828, "4": 0.726, "5": 0.719, "6": 0.735}, "thermal_diffusivity_at_300_k_mm2_per_s": 0.394, "by_temperature_w_per_m_k": {"100 K": 0.403, "150 K": 0.539, "200 K": 0.631, "250 K": 0.698, "300 K": 0.748, "400 K": 0.819, "500 K": 0.864, "600 K": 0.893}, "notes_on_the_results": {"cautions": ["In cell 6, some interpolated modes away from Γ are imaginary, and are left out."]}}, "minimum_thermal_conductivity": {"method": "Cahill and Pohl's formula, for comparison, with the speeds of sound from Voigt's averages of VASP's r²SCAN+rVV10 elastic constants. For those a learned potential proposed how the ions follow a strain.", "known_error": "For about 75 oxides and nitrides, the value at 300 K was a median 1.0 times the measured one, and 0.7 to 1.6 for eight in ten. Such cells' Young's moduli average about a fifth under the measured ones, so the speeds are probably a tenth low.", "longitudinal_and_transverse_speeds_km_per_s": [5.35, 3.06], "at_300_k_w_per_m_k": 0.97, "at_high_temperature_w_per_m_k": 1.1}, "thermodynamics": {"method": "Our harmonic sums over the same r²SCAN+rVV10 modes of our DFT code, at constant volume.", "known_error": "They weren't checked against measurements. They leave out anharmonicity, expansion, the glass transition and the configurational entropy.", "heat_capacity_j_per_g_k": {"100 K": 0.236, "150 K": 0.359, "200 K": 0.458, "250 K": 0.539, "300 K": 0.604, "400 K": 0.701, "500 K": 0.765, "600 K": 0.808}, "vibrational_entropy_at_300_k_j_per_k_and_mole_of_atoms": 16.3, "zero_point_energy_mev_per_atom": 92.1}, "vibrations": {"method": "Our sums over the same harmonic r²SCAN+rVV10 modes and Allen–Feldman diffusivities of our DFT code, with the cells pooled. A participation ratio is 1 where all atoms share a mode's energy equally.", "known_error": "They weren't checked against measurements. In four cells of various glasses, VASP's wavenumbers agreed within about 5 cm⁻¹ (root mean square). So small a cell describes the lowest band poorly, and overstates a localised mode's participation ratio.", "columns": ["per cent of the modes", "their mean diffusivity in mm²/s", "per cent of the conductivity at 300 K", "their mean participation ratio at Γ", "per cent of the infrared intensity at Γ, by the Born charges of every cell"], "by_wavenumber_per_cm": {"0 to 100": [7.7, 0.732, 21.9, 0.3, 0.3], "100 to 200": [14.2, 0.56, 30.0, 0.41, 1.5], "200 to 300": [13.6, 0.397, 18.9, 0.42, 3.4], "300 to 400": [12.8, 0.29, 11.6, 0.41, 7.2], "400 to 500": [11.2, 0.251, 7.7, 0.4, 10.6], "500 to 600": [7.9, 0.215, 3.9, 0.3, 7.0], "600 to 700": [5.2, 0.171, 1.6, 0.24, 4.9], "700 to 800": [5.0, 0.186, 1.4, 0.21, 4.6], "800 to 900": [4.5, 0.093, 0.5, 0.12, 9.4], "900 to 1000": [5.9, 0.159, 0.8, 0.14, 20.5], "1000 to 1100": [6.8, 0.247, 1.1, 0.19, 21.0], "1100 to 1200": [4.5, 0.285, 0.6, 0.13, 8.3], "1200 to 1300": [0.7, 0.094, 0.0, 0.04, 1.4]}}, "dielectric_response": {"method": "Perturbation theory in r²SCAN+rVV10 by our DFT code, on a shifted 2×2×2 mesh, with the ions' part from the harmonic modes at Γ. One soft mode can dominate that part in a cell, so these are medians over every cell.", "known_error": "These weren't themselves checked against measurements. In 356 oxide cells both constants were a median 2% above those of a method in VASP, whose static constant erred by about 25% against measured oxides. That one was 1.6 to 1.8 times too high for five of nine films with much La or Zr, and only 0.4 to 0.6 of the four highest measured constants, those of Nb₂O₅, SrTa₂O₆, LaLuO₃ and a bismuth borate.", "electronic_dielectric_constant": 2.75, "static_dielectric_constant": 7.11, "mean_born_charges_e": {"O": -1.85, "Si": 3.4, "Zn": 2.04, "Zr": 4.44}}, "run_times": ["r²SCAN+rVV10 relaxation, perturbation theory with a field and Allen–Feldman sums in our DFT code, 6 runs (99 to 101 atoms): 439 to 536 s each on 16 vCPUs (AMD EPYC, Intel Xeon)."]}